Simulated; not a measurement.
{"formula": "Mg7In12Ga", "space_group": "R-3", "property": "orbital make-up of the electronic states", "method": {"name": "r²SCAN, with Löwdin's projections of the states", "program": "our DFT code", "known_error": "In our tests on 61 crystals, our DFT code and VASP agreed within 0.05 eV on a centre and 1 point on a share nine times in ten, but another choice of orbitals often changes a share by 10 to 60% of itself, and typically moves a centre by 0.1 eV, or by 0.3 for an early metal's d and 0.7 for a metal's p."}, "notes": ["Our DFT code projects the states on free atoms' orbitals, made orthogonal by Löwdin's method, and our own script averages over energy, so counts and shares are approximate.", "A shell's centre is the mean energy of the middle 80% of its filled states, over all its element's atoms, and its marks are the means around their 10% and 90% points. Its count includes its share of the bonds, so a formally empty shell has one too.", "Energies are from the Fermi level, and states are counted down to −17 eV. A shell may have gaps between its marks, so its centre is a mean and needn't be a level. Weight in a distant band can pull a mark far out, and the centre too.", "Densities of states are of both spins, and are converged to about 5%, except beside narrow peaks and in dips. Those at the Fermi level are averaged over about 0.1 eV, so beside a steep edge they take in its tail.", "The rest of the states lies in shells that aren't named, such as most elements' outer s, or in no orbital, as between the atoms. Most metals' empty p shells aren't projected on, so their neighbours' counts and shares take in part of that weight.", "These states are calculated without spin–orbit coupling, which would split In 5p."], "values": {"filled_shells": {"In 5s": {"electrons_per_atom": 1.4, "centre_eV": -5.06, "lower_mark_eV": -8.4, "upper_mark_eV": -1.2}, "In 5p": {"electrons_per_atom": 2.2, "centre_eV": -3.2, "lower_mark_eV": -7.3, "upper_mark_eV": -0.6}, "Ga 4s": {"electrons_per_atom": 1.6, "centre_eV": -5.68, "lower_mark_eV": -8.4, "upper_mark_eV": -1.4}, "Ga 4p": {"electrons_per_atom": 2.6, "centre_eV": -2.92, "lower_mark_eV": -6.5, "upper_mark_eV": -0.5}}, "states_at_the_fermi_level_per_eV_per_atom": 0.42, "mean_states_per_eV_per_atom_in_ranges_from_the_fermi_level": {"−1.5 to 0 eV": 0.38, "−0.3 to 0 eV": 0.41, "0 to 0.3 eV": 0.41, "0 to 1.5 eV": 0.42}, "shares_at_the_fermi_level_percent": {"In 5p": 57, "In 5s": 20, "Ga 4p": 7, "Ga 4s": 1, "the rest": 15}, "states_at_the_fermi_level_per_eV_per_atom_of_its_element": {"In 5s": 0.14, "In 5p": 0.4, "Ga 4s": 0.11, "Ga 4p": 0.55}}, "structure": {"cell": {"a": 13.308, "c": 9.335}, "sites": [["Mg", "3a", 0, 0, 0], ["Mg", "18f", 0.0602, 0.2398, 0.4254], ["In", "18f", 0.0426, 0.2451, 0.0839], ["In", "18f", 0.0411, 0.198, 0.7511], ["Ga", "3b", 0, 0, 0.5]], "relaxed_in": "r²SCAN", "starting_structure": "a calculated one from the Alexandria database"}, "ground_state": {"method": "r²SCAN", "program": "our DFT code", "energy_above_hull_meV_per_atom": 57, "magnetic_order": "none"}, "notes_on_the_results": {"notes": ["Within 1.5 eV of the Fermi level the density of states, per eV and atom and averaged over about 0.1 eV, is highest (0.49) at the upper end of that range. Within 1.5 eV of the Fermi level it is lowest (0.33) at −0.45 eV."]}, "run_times": {"this_property": ["Our DFT code, r²SCAN single point with density of states (20 atoms, 5×5×5 k-mesh, 9×9×9 k-mesh for the density of states): 2.7 min on 16 vCPUs (Intel Xeon)."]}}